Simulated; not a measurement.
{"formula": "BaZrO3", "space_group": "Pm-3m", "property": "electronic permittivity and Born charges", "method": {"name": "HSE06 perturbation theory, with the ions held, on the structure from r²SCAN", "program": "dft", "known_error": "In our tests of HSE06 on 19 crystals without moments, the electronic permittivity was typically 2% from the measured one, and at worst 35% too low."}, "notes": ["The indices and the reflectance, at normal incidence, hold well below the gap and above the vibrations, and the polarisability is by Clausius and Mossotti's relation.", "Tensors have x along a and y in the plane of a and b, and a Born tensor is that of the atom at its site's listed position, with a row for each direction of the field.", "The structure's stability wasn't tested in HSE06.", "The remaining notes are on the crystal's structure and ground state.", "The gap in r²SCAN is typically 20 to 30% too narrow, by our tests."], "structure": {"cell": {"a": 4.205}, "sites": [["Ba", "1a", 0, 0, 0], ["Zr", "1b", 0.5, 0.5, 0.5], ["O", "3c", 0, 0.5, 0.5]], "relaxed_in": "r²SCAN", "starting_structure": "a calculated one from the Open Quantum Materials Database"}, "values": {"electronic_permittivity": 4.24, "refractive_index": 2.06, "principal_refractive_indices": [2.06, 2.06, 2.06], "birefringence": 0.0, "reflectance_below_the_gap": 0.12, "electronic_polarisability_Å3_per_formula_unit": 9.22, "electronic_permittivity_tensor": [[4.24, 0, 0], [0, 4.24, 0], [0, 0, 4.24]], "born_charges_e": [{"site": "Ba", "mean": 2.71}, {"site": "Zr", "mean": 5.89}, {"site": "O", "mean": -2.87, "tensor": [[-4.64, 0, 0], [0, -1.98, 0], [0, 0, -1.98]]}]}, "measured": ["Measured: electronic permittivity 4."], "ground_state": {"method": "r²SCAN", "program": "dft", "energy_above_hull_meV_per_atom": 0, "magnetic_order": "none"}, "notes_on_the_results": {"notes": ["The remaining notes are on the crystal's structure and ground state.", "The crystal's relaxation began in space group P4mm with 5 atoms in the primitive cell, and ended within 0.03 Å of the higher symmetry of space group Pm-3m."]}, "run_times": {"this_property": ["HSE06 single point (5 atoms, 36 k-points): 7 s on 16 vCPUs (AMD EPYC).", "HSE06 DFPT permittivity and Born charges with their ground state (5 atoms, 36 k-points, 6×6×6 k-mesh for the field's response in a reduced basis, 8×8×8 k-mesh for the sum of the electric susceptibility, 3×3×3 k-mesh for the exact exchange in that response): 3.4 min on 16 vCPUs (AMD EPYC).", "Together these used 56 vCPU-minutes."]}}